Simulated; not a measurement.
{"formula": "Ba2MnHfSe5", "space_group": "Cmc2_1", "property": "effective masses", "method": {"name": "r²SCAN+rVV10 without spin–orbit coupling or phonons, as the bare bands' conductivity masses, averaged over each edge's carriers at 300 K", "program": "The DFT code and BoltzTraP2 26.3.1", "known_error": "We have no test on magnets or on bands as narrow as its holes', whose masses depend strongly on the functional, and whose real carriers often hop as small polarons."}, "notes": ["A carrier's mass is the harmonic mean over directions.", "The distance to the next band is the least at one k-point, among the states within 0.1 eV of the edge.", "The masses are averaged over magnetic domains.", "The moments are held in their order, which a real crystal may have lost at 300 K. Another order, even of nearly the same energy, can halve or double a heavy mass.", "The remaining notes are on the crystal's structure and ground state.", "Without a U, the gap in r²SCAN+rVV10 of a compound with moments on an open d shell can be several times too narrow.", "r²SCAN+rVV10 can choose the wrong magnetic order, or give one to a crystal that really has none."], "structure": {"cell": {"a": 4.145, "b": 18.507, "c": 13.122}, "sites": [["Ba", "4a", 0, 0.1116, 0], ["Ba", "4a", 0, 0.1272, 0.3743], ["Mn", "4a", 0, 0.4386, 0.2429], ["Hf", "4a", 0, 0.2077, 0.6676], ["Se", "4a", 0, 0.0624, 0.6364], ["Se", "4a", 0, 0.2866, 0.0337], ["Se", "4a", 0, 0.3052, 0.3081], ["Se", "4a", 0, 0.3475, 0.6835], ["Se", "4a", 0, 0.5006, 0.4074]], "relaxed_in": "r²SCAN+rVV10", "starting_structure": "a calculated one from the Alexandria database"}, "values": {"electron_mass_mₑ": 0.5, "electron_masses_by_direction_mₑ": {"along a": 0.22, "along c": 0.96, "along b": 3.3}, "electron_density_of_states_mass_mₑ": 0.79, "effective_density_of_conduction_states_at_300_K_per_cm3": 1.8e+19, "distance_to_the_next_conduction_band_of_its_spin_eV": 0.22, "hole_mass_mₑ": 3.9, "hole_masses_by_direction_mₑ": {"along c": 2.6, "along b": 3.6, "along a": 10}, "hole_density_of_states_mass_mₑ": 4.6, "effective_density_of_valence_states_at_300_K_per_cm3": 2.5e+20, "distance_to_the_next_valence_band_of_its_spin_eV": 0.0}, "ground_state": {"method": "r²SCAN+rVV10", "program": "dft", "energy_above_hull_meV_per_atom": 34, "magnetic_order": "antiferromagnetic"}, "notes_on_the_results": {"notes": ["The magnetic cell is twice as large as the crystal's primitive cell. That folds the bands, so the next band can be the same one, brought from another wavevector."]}, "run_times": {"this_property": ["r²SCAN+rVV10 single point with band energies, 9 runs (36 atoms, 40 k-points, spin-polarised): from 55 s (bands at 1 k-point) to 15 min (bands at 257 k-points) on 16 vCPUs (AMD EPYC), summing to 73 min.", "BoltzTraP2, band interpolation and Boltzmann transport (36 atoms, 16 bands, 663 irreducible k-points): 17 s on 4 vCPUs (AMD EPYC).", "Together these used 20 vCPU-hours."]}}